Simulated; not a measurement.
{"formula": "NaAlGe", "space_group": "P4/nmm", "property": "surface energy and work function", "of": {"face": "(1 0 1)", "termination": "Na, with Al at 0.50 Å beneath it as cut"}, "method": {"name": "r²SCAN on a slab", "program": "dft", "known_error": "In our r²SCAN tests, work functions were 0.2 eV too low on average and up to 0.7 (37 faces of 16 crystals), and five elements' mean surface energies within 21% of measurement; compounds' are untested."}, "notes": ["The surface stress is rough: in our test on one face of a metal, it went from 0.8 to 1.9 N/m with the mesh and the thickness.", "The slab is bare and stoichiometric. A learned potential (PET-OMat) chose its cut and starting positions, from which r²SCAN relaxed it. A reconstruction may have been missed, and no other thickness was tried."], "caution": "The crystal's structure or ground state is in some doubt; see the notes after the results.", "values": {"surface_energy_J_per_m2": 0.56, "work_function_eV": 2.65, "tensile_surface_stress_averaged_over_directions_N_per_m": 0.4, "outer_atoms_move_out_from_slab_middle_A": {"Na": -0.18}}, "structure": {"origin_choice": 2, "cell": {"a": 4.144, "c": 7.357}, "sites": [["Na", "2c", 0.25, 0.25, 0.3614], ["Al", "2a", 0.75, 0.25, 0], ["Ge", "2c", 0.25, 0.25, 0.7863]], "relaxed_in": "r²SCAN", "starting_structure": "a measured one from the Crystallography Open Database", "slab": {"atoms": 24, "thickness_A": 14.4, "surface_cell": {"a": 4.14, "b": 8.44, "gamma": 90.0}}}, "ground_state": {"method": "r²SCAN", "program": "dft", "energy_above_hull_meV_per_atom": 0, "magnetic_order": "none"}, "notes_on_the_results": {"notes": ["The cut breaks 17.1 Na–Al (3.37 Å), 11.4 Na–Ge (3.13 Å), 5.7 Al–Al (2.93 Å), 5.7 Al–Ge (2.60 Å) and 5.7 Na–Na (3.57 Å) bonds per nm², for the two new faces together.", "The remaining notes are on the crystal's structure and ground state.", "The ground state's bands, in r²SCAN, touch or overlap only slightly, and that functional can close a real gap."]}, "run_times": {"this_property": ["The learned potential PET-OMat, first guess at the structure, which DFT may not use (6 atoms): 8 s on 4 vCPUs (AMD EPYC).", "The learned potential PET-OMat, screening and relaxations of candidate slabs, 3 runs (at most 112 atoms): from 34 s (1 face) to 2.4 min (12 faces) on 16 vCPUs, summing to 3.7 min.", "r²SCAN relaxation in a fixed cell, 4 runs (cell with vacuum): from 11 s (12 atoms, 81 k-points, 4 steps) to 1.7 min (48 atoms, 27 k-points, 4 steps) on 16 vCPUs (Intel Xeon), summing to 2.8 min.", "r²SCAN single point, 4 runs: from 26 s (6 atoms, 1,764 k-points) to 67 s (6 atoms, 1,792 k-points) on 4 vCPUs (Intel Xeon), summing to 3.1 min.", "r²SCAN single point, 4 runs: from 37 s (24 atoms, 112 k-points, cell with vacuum) to 2.0 min (48 atoms, 56 k-points, cell with vacuum) on 16 vCPUs (Intel Xeon), summing to 4.0 min.", "r²SCAN single point with band energies (24 atoms, 112 k-points, bands at 26 k-points, cell with vacuum): 39 s on 16 vCPUs (Intel Xeon).", "Together these used 3.2 vCPU-hours.", "These runs were for 4 cuts of its faces together."]}}